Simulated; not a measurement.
{"material": "amorphous Hf₈₀Mg₁₂Sr₈ oxynitride with 6% N", "nominal_atomic_percent": {"Hf": 29.12, "Mg": 4.37, "N": 3.82, "O": 59.79, "Sr": 2.91}, "how_its_cells_were_made": "The learned potential PET-MAD-S 1.6 cooled 6 melts of about 102 atoms (starting temperature 4300 to 4500 K) at 95 to 99 K/ps, with its pressure corrected to DFT's, to 45% of their starting temperature, and then to 300 K in a few ps. VASP, in r²SCAN+rVV10 without spin, then relaxed each glass's atoms and volume at 0 K. Springs kept the hot anions from pairing. So fast a quench leaves more disorder than a real glass has, and the composition may really crystallise or unmix.", "cell": "Number 4 of 6. One cell's values scatter about the glass's.", "atoms_in_the_cell": {"Hf": 30, "Mg": 4, "N": 4, "O": 61, "Sr": 3}, "structure": {"method": "A learned potential's quench, last relaxed in r²SCAN+rVV10 by our DFT code.", "cubic_cell_side_angstrom": 10.919, "positions_angstrom": {"Hf": [[3.43, 4.68, 1.07], [0.55, 10.54, 1.0], [7.1, 0.2, 7.89], [8.3, 0.97, 2.47], [8.46, 7.53, 6.15], [0.39, 2.31, 2.83], [8.67, 5.75, 9.6], [3.21, 1.51, 0.55], [3.6, 6.61, 8.74], [7.06, 9.04, 3.33], [8.33, 4.35, 4.22], [9.65, 10.87, 5.22], [10.87, 8.05, 8.9], [4.77, 8.7, 5.91], [4.37, 6.75, 3.41], [10.17, 7.92, 3.27], [6.75, 8.01, 8.84], [3.52, 10.23, 3.09], [0.77, 0.63, 8.45], [6.7, 4.18, 7.58], [6.16, 0.23, 0.18], [1.99, 7.43, 0.68], [10.7, 5.0, 1.31], [3.12, 3.08, 3.88], [1.09, 4.29, 9.44], [9.7, 2.62, 7.21], [3.4, 5.18, 6.19], [1.36, 8.46, 5.97], [6.03, 3.51, 2.08], [8.87, 2.33, 10.36]], "Mg": [[0.2, 5.33, 4.99], [1.95, 0.64, 5.65], [7.02, 6.37, 1.34], [8.93, 8.89, 0.63]], "N": [[4.18, 2.6, 1.98], [4.91, 7.94, 7.95], [8.46, 3.74, 8.79], [7.43, 10.26, 1.52]], "O": [[10.1, 4.07, 3.0], [9.98, 1.29, 1.2], [1.69, 3.79, 2.21], [4.54, 1.11, 10.04], [3.73, 6.47, 10.72], [9.88, 3.91, 5.76], [10.69, 5.92, 9.17], [3.35, 8.4, 4.07], [3.47, 0.94, 4.25], [2.88, 6.43, 2.14], [7.41, 1.04, 9.7], [9.14, 6.25, 4.63], [4.39, 10.78, 1.36], [5.31, 9.96, 3.98], [10.62, 3.5, 10.83], [9.13, 8.9, 4.74], [8.39, 7.72, 2.23], [5.46, 4.69, 0.65], [7.7, 6.32, 7.69], [4.63, 6.52, 5.39], [7.08, 4.18, 5.72], [10.83, 0.99, 6.56], [2.48, 7.01, 6.89], [1.76, 0.94, 2.05], [0.11, 7.01, 1.59], [9.81, 1.2, 9.08], [7.78, 10.86, 4.14], [0.69, 7.22, 4.49], [5.75, 7.67, 2.38], [8.36, 1.05, 6.55], [7.25, 2.12, 0.97], [10.2, 9.69, 2.3], [4.39, 4.7, 3.15], [1.94, 7.8, 9.55], [7.39, 2.57, 3.49], [1.68, 0.48, 10.31], [2.47, 1.01, 7.56], [0.53, 2.89, 8.17], [4.1, 3.32, 5.66], [0.83, 9.61, 7.87], [8.83, 5.3, 0.62], [1.49, 5.42, 0.21], [4.93, 5.05, 7.93], [7.92, 9.18, 7.49], [5.53, 10.49, 6.86], [9.86, 1.32, 3.83], [7.09, 5.11, 2.88], [0.65, 10.08, 4.91], [10.4, 7.69, 6.93], [2.08, 9.26, 1.57], [2.75, 3.29, 10.47], [6.72, 8.07, 5.19], [3.02, 9.65, 6.26], [6.87, 6.61, 10.24], [10.72, 9.36, 10.53], [6.2, 9.77, 9.64], [2.09, 4.8, 4.82], [1.34, 2.26, 4.48], [8.95, 7.86, 9.68], [2.48, 4.86, 8.11], [6.2, 2.25, 7.59]], "Sr": [[5.85, 1.38, 5.16], [3.63, 10.06, 8.69], [3.91, 2.68, 8.28]]}}, "density": {"method": "The volume that VASP's r²SCAN+rVV10 gave after the learned potential's quench.", "known_error": "It was 4% from the measured density (root mean square) in 45 oxide glasses and dense films.", "g_per_cm3": 8.61}, "thermal_conductivity": {"method": "Calculated by the harmonic theory of Allen and Feldman, in r²SCAN+rVV10 without spin, by our plane-wave PAW DFT code. That relaxed the cell's atoms again at its volume, to 0.003 eV/Å, and found its force constants by perturbation theory, at 500 eV and Γ. They were interpolated to 4×4×4 wavevectors, with the long-ranged forces of the Born charges. A mode's diffusivity sums its couplings to the others by the heat flux, and we gave that sum's delta function a Gaussian's standard deviation of 1.1 meV, which is four spacings of the lower half of the modes. The modes have Bose–Einstein statistics, and the structure is frozen at every temperature. Anharmonicity, the long free paths of sound waves, any electrons' heat and a film's interfaces are left out.", "known_error": "It usually reads low, and it failed its check on films. For about 55 bulk oxide glasses at room temperature, it gave a median 0.8 of the measured value, and 0.65 to 1.1 for eight in ten. About a quarter of those were measured as diffusivities, which we multiplied by our own heat capacities. For 19 oxide and nitride films the median was 0.8 too, but that range was 0.5 to 1.6, and it predicted the changes between one laboratory's films no better than assuming none. In–Zn and In–Ga–Zn oxides read 0.45 to 0.75, and no oxide of Hf or Zr could be checked. Other temperatures are nearly unchecked, and the cold values can be much lower still, as Si₃N₄'s was at 100 K.", "at_300_k_w_per_m_k": 0.801, "along_x_y_and_z_at_300_k_w_per_m_k": [0.789, 0.817, 0.798], "by_temperature_w_per_m_k": {"100 K": 0.402, "150 K": 0.551, "200 K": 0.663, "250 K": 0.744, "300 K": 0.801, "400 K": 0.873, "500 K": 0.913, "600 K": 0.937}}, "dielectric_response": {"method": "Perturbation theory in r²SCAN+rVV10 by our DFT code, on a shifted 2×2×2 mesh, with the ions' part from the harmonic modes at Γ. One soft mode can dominate that part in a cell.", "known_error": "These weren't themselves checked against measurements. In 356 oxide cells both constants were a median 2% above those of a method in VASP, whose static constant erred by about 25% against measured oxides. That one was 1.6 to 1.8 times too high for five of nine films with much La or Zr, and only 0.4 to 0.6 of the four highest measured constants, those of Nb₂O₅, SrTa₂O₆, LaLuO₃ and a bismuth borate.", "electronic_dielectric_constant": 4.31, "static_dielectric_constant": 20.6, "mean_born_charges_e": {"Hf": 4.9, "Mg": 2.26, "N": -3.04, "O": -2.48, "Sr": 2.55}}, "run_times": ["r²SCAN+rVV10 relaxation, perturbation theory with a field and Allen–Feldman sums in our DFT code (102 atoms): 1,106 s on 16 vCPUs (AMD EPYC)."]}